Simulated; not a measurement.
{"formula": "ZnIn2Cl8", "space_group": "C2/m", "property": "spin–orbit splittings at the band edges", "method": {"name": "r²SCAN with spin–orbit coupling", "program": "dft", "known_error": "In our tests on 11 semiconductors with no atom heavier than tellurium, r²SCAN's split-off energies were typically 5% under the measured ones (in Carrier and Wei, arXiv:cond-mat/0403409), while its gaps are usually too narrow, and its spin splittings have had only one test against measurement (Sakano et al., arXiv:1205.3005)."}, "notes": ["The bands, and so the gap, were made self-consistent with spin–orbit coupling, with no atom moved.", "The crystal has an inversion, which with time reversal keeps every level twofold, so no band's spins are split.", "Coordinates of k are in the reciprocal axes of the conventional cell.", "The remaining notes are on the crystal's structure and ground state.", "The gap of a halide in r²SCAN+rVV10 is typically 25 to 35% too narrow, by our tests."], "values": {"r²SCAN_gap_without_the_coupling_eV": 3.43, "r²SCAN_gap_with_the_coupling_eV": 3.43, "valence_top_at": "zone-boundary point k = (0, 0, 0.5)", "conduction_bottom_at": "Γ", "valence_spin_splitting_meV": 0, "valence_spin_splitting_coefficient_α_eV_Å": 0, "conduction_spin_splitting_meV": 0, "conduction_spin_splitting_coefficient_α_eV_Å": 0}, "structure": {"cell": {"a": 12.391, "b": 7.473, "c": 6.213, "beta": 108.67}, "sites": [["Zn", "2a", 0, 0, 0], ["In", "4h", 0, 0.2582, 0.5], ["Cl", "4i", 0.1247, 0, 0.7498], ["Cl", "4i", 0.3739, 0, 0.2659], ["Cl", "8j", 0.1146, 0.2315, 0.2441]], "relaxed_in": "r²SCAN+rVV10", "starting_structure": "a calculated one from the Alexandria database"}, "ground_state": {"method": "r²SCAN+rVV10", "program": "dft", "energy_above_hull_meV_per_atom": 32, "magnetic_order": "none"}, "notes_on_the_results": {"notes": ["Without the coupling, neither edge is a threefold level that lies clear of the other bands, so no split-off energy is given."]}, "run_times": {"this_property": ["r²SCAN single point, 2 runs (11 atoms): 11 s (36 k-points) and 23 s (150 k-points) on 4 vCPUs (Intel Xeon).", "r²SCAN single point with band energies (11 atoms, 36 k-points, bands at 88 k-points): 4 s on 16 vCPUs (AMD EPYC).", "r²SCAN single point with band energies (11 atoms, 36 k-points, bands at 28 k-points): 16 s on 4 vCPUs (Intel Xeon).", "r²SCAN+SOC single point with band energies (11 atoms, 36 k-points, with a search for the band edges over many further k-points): 5 s on 16 vCPUs (AMD EPYC).", "Together these used 5.7 vCPU-minutes."]}}